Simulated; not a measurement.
{"formula": "Co2Pd", "space_group": "P-3m1", "property": "plasma frequency and Fermi velocity", "method": {"name": "r²SCAN", "program": "The DFT code and BoltzTraP2 26.3.1", "known_error": "In our tests on 28 metals, its plasma frequencies missed the measured ones by 13% in the median and were mostly too high, most of all in the magnets Fe and FeSn, at 1.7 and 2.6 times the measured."}, "notes": ["BoltzTraP2 interpolated the bands from 619 irreducible k-points. The sums over the Fermi surface are at 300 K, without spin–orbit coupling. The plasma frequency is Drude's, unscreened. All electrons are taken to have one mean free path λ, which isn't calculated. Correlations that make electrons heavier are left out.", "These are the figures of the magnetic order that is given, and can change much with that order.", "The remaining notes are on the crystal's structure and ground state.", "r²SCAN puts the magnetic metals Cr, Fe and Co too low in energy beside many of their compounds, so one that has been made can seem unstable, most of all where that element is among its competing phases.", "r²SCAN can give a metal moments that are too large, or that the real one lacks, and can choose the wrong order."], "caution": "The crystal's structure or ground state is in some doubt; see the notes after the results.", "values": {"plasma_frequency_eV": 6.6, "rms_fermi_velocity_1e5_m_per_s": 5.08, "resistivity_times_mean_free_path_1e-16_ohm_m2": 7.29, "lowest_plasma_frequency_eV": 5.64, "highest_plasma_frequency_eV": 7.03, "resistivity_times_mean_free_path_along_best_axis_1e-16_ohm_m2": 6.09, "resistivity_times_mean_free_path_along_worst_axis_1e-16_ohm_m2": 12.1, "spin_polarisation_of_current_percent": 39}, "structure": {"cell": {"a": 2.613, "c": 6.252}, "sites": [["Co", "2d", "1/3", "2/3", 0.3495], ["Pd", "1a", 0, 0, 0]], "relaxed_in": "r²SCAN", "starting_structure": "a calculated one from the Materials Project"}, "ground_state": {"method": "r²SCAN", "program": "dft", "energy_above_hull_meV_per_atom": 107, "magnetic_order": "ferromagnetic"}, "notes_on_the_results": {"notes": ["The plasma frequency is 7.03 eV in the ab plane and 5.64 along c, with a root mean square of 6.60.", "The resistivity times λ is 6.09 × 10⁻¹⁶ Ω m² in the ab plane and 12.1 along c, with a harmonic mean of 7.29.", "The mean plasma frequency is 5.51 eV for the majority spin and 3.63 eV for the minority spin, which add in squares. In these sums the two spins have 0.13 and 0.66 states per eV and atom, with root-mean-square velocities of 10.3 and 3.06 × 10⁵ m/s. With one relaxation time, the current's spin polarisation is 39%, in favour of the majority spin.", "The remaining notes are on the crystal's structure and ground state.", "Another structure of this formula, one from Alexandria in space group I4/mmm, lies 42 meV per atom below the crystal."]}, "run_times": {"this_property": ["r²SCAN single point with band energies (3 atoms, 6,561 k-points, bands at 202 k-points, spin-polarised): 22 s on 4 vCPUs (AMD EPYC).", "r²SCAN single point with band energies, 2 runs (3 atoms, 6,561 k-points, spin-polarised): 12 s (bands at 619 k-points) and 14 s (bands at 320 k-points) on 16 vCPUs (AMD EPYC).", "BoltzTraP2, band interpolation and Boltzmann transport, 2 runs (3 atoms, 11 bands): 19 s (619 irreducible k-points) and 21 s (202 irreducible k-points) on 4 vCPUs (AMD EPYC).", "Together these used 11 vCPU-minutes."]}}